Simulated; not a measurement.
{"formula": "TlAg2F6", "space_group": "P2_1/c", "property": "electric field gradients and quadrupole couplings", "method": {"name": "r²SCAN", "program": "dft", "known_error": "In our tests on 74 crystals, none a known magnet or with a U, 83 quadrupole couplings lay typically 10% from the measured ones, but small ones can be far off, and in four salts with nearly degenerate d orbitals Fe's Mössbauer splittings were mostly 1.6 to 3 times too large."}, "notes": ["The gradients are for atoms at rest. Vzz is the tensor's principal value of largest size. A site's number counts its element's sites in the structure's order.", "Spin–orbit coupling is left out, which can move the gradients at and beside Tl. In our tests it moved some heavy elements' by next to nothing, and Bi's in Bi₂Se₃ by over half.", "We haven't compared a gradient at Tl with measurement, so the known error doesn't cover it.", "The gradients are those of the magnetic state, whose order, uneven filling of the orbitals or slight distortion can give a site a gradient or an asymmetry that the structure's symmetry forbids. Where it makes a site's atoms differ, the largest is given.", "The remaining notes are on the crystal's structure and ground state.", "Without a U, r²SCAN can turn an insulating oxide or halide with moments into a metal.", "r²SCAN can give a metal moments that are too large, or that the real one lacks, and can choose the wrong order."], "caution": "Some of these results are doubtful; see the notes after them.", "values": {"sites": {"Tl": {"Vzz_1e21_V_per_m2": 18.0, "asymmetry": 0.69}, "Ag": {"Vzz_1e21_V_per_m2": -9.26, "asymmetry": 0.57, "Vzz_axis": "towards a neighbouring F"}, "F1": {"Vzz_1e21_V_per_m2": -9.6, "asymmetry": 0.86}, "F2": {"Vzz_1e21_V_per_m2": 8.28, "asymmetry": 0.71}, "F3": {"Vzz_1e21_V_per_m2": -10.5, "asymmetry": 0.43}}}, "structure": {"cell": {"a": 5.99, "b": 4.952, "c": 11.391, "beta": 119.31}, "sites": [["Tl", "2a", 0, 0, 0], ["Ag", "4e", 0.3157, 0.0414, 0.8181], ["F", "4e", 0.0094, 0.2566, 0.849], ["F", "4e", 0.2909, 0.7091, 0.4759], ["F", "4e", 0.3451, 0.1887, 0.1737]], "relaxed_in": "r²SCAN", "starting_structure": "a calculated one from the Alexandria database"}, "ground_state": {"method": "r²SCAN", "program": "dft", "energy_above_hull_meV_per_atom": 64, "magnetic_order": "ferromagnetic", "kind_of_order_is_decided_in_this_method": false}, "notes_on_the_results": {"notes": ["By Löwdin's projections, Ag's d orbitals hold 9.62 electrons, and dxy + dx²−y² − (dxz + dyz)/2 − dz² is −0.29, with z along the axis of Vzz. These counts move charge from anions to cations, so they compare only between sites with like neighbours, and to about 0.03 electron. A positive imbalance makes Vzz more positive, but uneven p orbitals, which aren't counted, often outweigh it.", "At Tl, F1, F2 and F3, a coarser mesh of k-points may change the gradient by up to a quarter, or by 0.04 × 10²¹ V/m² where it is small.", "Where the asymmetry is near 1, Vzz's sign and axis say little.", "The remaining notes are on the crystal's structure and ground state.", "The magnetic order is undecided, since the lowest states are too close to rank with confidence."]}, "run_times": {"this_property": ["r²SCAN single point with electric field gradients, 2 runs (18 atoms, spin-polarised): 80 s (320 k-points) and 2.4 min (640 k-points) on 16 vCPUs (Intel Xeon).", "r²SCAN single point (18 atoms, 320 k-points, spin-polarised): 1.9 min on 16 vCPUs (Intel Xeon).", "Together these used 90 vCPU-minutes."]}}